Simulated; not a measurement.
{"formula": "Ba2Au3P", "space_group": "Pmm2", "property": "relaxed structure and formation energy", "method": {"name": "r²SCAN", "program": "dft", "known_error": "On alloys and other crystals with few anions or none in our tests, it missed measured formation enthalpies by 0.05 eV per atom and volumes by 1.5% on average. Its competing phases and elements may have used any of our builds. Put on one zero, their energies agreed within 0.13 meV per atom in nine of ten, but about one magnetic run in fifty ended in another state."}, "notes": ["A learned potential took the relaxation's first steps, and DFT finished it. No distortion of lower symmetry was looked for, except any that an order of spins or orbitals brings, so the crystal may be unstable against one.", "The values with spin–orbit coupling rest on a further run, with no atom moved. All the others leave it out.", "The hull is built from a list of measured and predicted phases of these elements, in the same method. Most of those were relaxed by a learned potential and then loosely by DFT, which in a few left the potential's cell as it was.", "In our tests the cohesive energies of 22 transition metals missed by 0.4 eV per atom on average, and a compound carries its elements' errors in proportion.", "The states at the Fermi level are averaged over about 0.1 eV.", "A label such as Ba1 counts that element's sites, in the structure's order.", "The formation energy is relative to bcc Ba, fcc Au and black P (measured enthalpies usually start from red P or else from white P, which lies higher).", "Our list of phases has no other structure of this formula, so none was compared."], "values": {"formation_energy_eV_per_atom": -0.879, "energy_above_hull_meV_per_atom": 50, "cohesive_energy_eV_per_atom": 3.83, "band_gap_eV": 0.0, "states_at_fermi_level_per_eV_per_atom": 0.35, "unenhanced_sommerfeld_coefficient_mJ_per_K2_per_mol_of_atoms": 0.84, "density_g_per_cm3": 9.1, "volume_Å3_per_atom": 27.27, "magnetic_order": "none", "formation_energy_with_spin_orbit_eV_per_atom": -0.879, "band_gap_with_spin_orbit_eV": 0.0, "states_at_fermi_level_with_spin_orbit_per_eV_per_atom": 0.34, "dimensions_of_bonding": 3, "is_polar": true, "nearest_neighbours_Å": {"Au–P": 2.49, "Au–Au": 2.79, "Ba–Au": 3.33, "Ba–P": 3.41}, "neighbours": {"Ba1": "8 Au (2 at 3.33, 4 at 3.38 and 2 at 3.58 Å) and 4 P at 3.48 Å", "Ba2": "2 P at 3.41 Å and 8 Au (4 at 3.44 and 4 at 3.52 Å)", "Au1": "2 P at 2.49 Å (130° apart), 1 Au at 2.82 Å and 2 Ba at 3.33 Å", "Au2": "3 Au (2 at 2.79 and 1 at 2.82 Å) and 6 Ba (4 at 3.44 and 2 at 3.58 Å)", "Au3": "1 P at 2.56 Å, 2 Au at 2.79 Å and 4 Ba at 3.38 Å", "P": "3 Au (2 at 2.49 and 1 at 2.56 Å) and 6 Ba (2 at 3.41 and 4 at 3.48 Å)"}, "lowest_mixture_of_other_formulas": [{"formula": "BaAu2", "space_group": "P6/mmm", "share_of_atoms": 0.5, "formation_energy_eV_per_atom": -0.816, "structure_is_from": "the Materials Project"}, {"formula": "BaAuP", "space_group": "P6_3/mmc", "share_of_atoms": 0.5, "formation_energy_eV_per_atom": -1.042, "structure_is_from": "the Materials Project"}], "energy_above_that_mixture_meV_per_atom": 50}, "structure": {"cell": {"a": 4.486, "b": 4.513, "c": 8.081}, "sites": [["Ba", "1a", 0, 0, 0], ["Ba", "1b", 0, 0.5, 0.4925], ["Au", "1c", 0.5, 0, 0.3051], ["Au", "1c", 0.5, 0, 0.6543], ["Au", "1d", 0.5, 0.5, 0.8571], ["P", "1d", 0.5, 0.5, 0.174]], "relaxed_in": "r²SCAN", "before_relaxation": {"source": "a calculated one from the Alexandria database", "space_group": "Pmm2", "cell": {"a": 4.525, "b": 4.565, "c": 8.155}, "sites": [["Ba", "1a", 0, 0, 0], ["Ba", "1b", 0, 0.5, 0.49], ["Au", "1c", 0.5, 0, 0.3048], ["Au", "1c", 0.5, 0, 0.6549], ["Au", "1d", 0.5, 0.5, 0.8594], ["P", "1d", 0.5, 0.5, 0.174]]}}, "notes_on_the_results": {"notes": ["Through its 4 P, Ba1 shares edges with 6 Ba, and corners with 8 Ba (Ba–P–Ba 132 to 137°). Through its 2 P, Ba2 shares edges with 2 Ba, and corners with 6 Ba (Ba–P–Ba 82 to 137°). That count leaves out Au.", "No lower state came from starting with parallel spins."]}, "run_times": {"relaxation_and_ground_state": ["The learned potential PET-MAD, first guess at the structure, which DFT may not use (6 atoms): 14 s on 4 vCPUs (AMD EPYC).", "r²SCAN single point, 5 runs (6 atoms): from 15 s (192 k-points, light settings) to 31 s (540 k-points) on 4 vCPUs (AMD EPYC), summing to 1.9 min.", "r²SCAN relaxation (6 atoms, 216 k-points, 5 steps): 28 s on 4 vCPUs (AMD EPYC).", "r²SCAN single point with band energies (6 atoms, 280 k-points, bands at 264 k-points): 12 s on 16 vCPUs (AMD EPYC).", "r²SCAN single point with density of states (6 atoms, 128 k-points, 1,024-point k-mesh for the density of states): 27 s on 4 vCPUs (AMD EPYC).", "r²SCAN+SOC single point with density of states (6 atoms, 128 k-points, 1,024-point k-mesh for the density of states): 20 s on 16 vCPUs (AMD EPYC).", "Together these used 21 vCPU-minutes."]}}